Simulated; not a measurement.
{"reaction": "SnMe3(O2CH) → SnHMe3 + CO2", "what": "β-Hydride elimination from O2CH in (formato)trimethyltin, in the gas", "ligands": {"Me": "methyl", "O2CH": "formato"}, "about": "Each species is calculated as one uncharged molecule in vacuum, in its lowest form found, whatever its form in a real solid, liquid or vapour. Molecules are chosen to fill series, and some have never been made.", "series": ["β-Hydride elimination from O2CH in MMe3(O2CH), in the gas", "β-Hydride elimination from X in SnMe3X, in the gas"], "method": {"program": "The DFT code, in Gaussian basis sets, with all electrons and scalar relativity (X2C).", "structures": "Shapes, conformers and spins were searched with the learned potential OrbMol-v2. The lowest few of each spin were then relaxed in PBE0-D3(BJ), which also gave the harmonic vibrations. That used x2c-TZVPPall on C and H, and the energies' basis on other atoms.", "energies": "Single points on those structures, each with a search for lower electronic states, in x2c-TZVPPall (quadruple zeta from K on) with added diffuse functions, and with no counterpoise correction. Open shells are unrestricted, and so is a singlet where that lowers it. Each species has the spin that is lowest in ωB97M-V, which is the main method. ωB97M(2) is a double hybrid.", "CCSD(T)": "On restricted Hartree–Fock orbitals, in x2c-TZVPPall, plus MP2's change on going to x2c-QZVPPall with added diffuse functions. Hf to Hg instead have cc-pwCVTZ-PP and cc-pwCVQZ-PP, with core potentials. The valence is correlated, with any shells just under it, and the rest is frozen. It isn't extrapolated to a complete basis.", "thermal_terms": "An ideal gas at 1 bar, of rigid rotors with PBE0-D3(BJ)'s unscaled harmonic vibrations. The entropy of modes under about 100 cm⁻¹ is damped by Grimme's formula. Only one conformer counts, so entropies and free energies of floppy molecules are rough. All the methods share these terms, and the spin–orbit shift.", "charges_and_bond_orders": "Intrinsic charges and spin populations come from the DFT code's own form of intrinsic atomic orbitals, and bond orders are Wiberg–Mayer indices in similar orbitals.", "spin_orbit_coupling": "Its shift is that of self-consistent two-component PBE0, in a triple-zeta basis with spin–orbit core potentials on heavy atoms. A light degenerate radical has its first-order lowering instead, and a free F, Cl or Br atom has its hydride's shift plus that lowering (an atom's from the DFT code's built-in PBE atom)."}, "check_against_measurements": "This kind of step is unchecked, as the check had no such case. On 16 measured enthalpies of reductive elimination (of H2, CH4, SiH4 or a halogen, mostly from groups 13 and 14), ωB97M-V is off by a mean of 11 kJ/mol (3.7%), and passes the marks that were set beforehand.", "check_of_the_search": "Of 139 random reactions that were searched again, with 2.5 times the effort and other random starts, 0 of 263 species and 2 of 32 saddles came out over 4 kJ/mol lower. The largest fall in a barrier was 41 kJ/mol (13%). The reaction enthalpies moved by a mean of 0.1 kJ/mol (0.04%). That leaves out 1 whose repeat hadn't ended.", "products_less_reactants": {"enthalpy_at_298_K_kJ_per_mol": {"ωB97M-V": 52.9, "PBE0-D3(BJ)": 50.8, "r²SCAN-D4": 50.2, "ωB97M(2)": 48.4, "CCSD(T)": 50.5}, "agreement": "The 5 values agree on its sign. They span 5 kJ/mol, or 9% of ωB97M-V's.", "its_parts_kJ_per_mol": {"ωB97M-V electronic energy": 66.6, "spin–orbit shift": -0.1, "PBE0-D3(BJ) zero-point energy": -14.0, "heating to 298 K": 0.4}, "PBE0-D3(BJ)_entropy_at_298_K_J_per_mol_K": 133, "ωB97M-V_Gibbs_energy_at_1_bar_kJ_per_mol": {"298 K": 13, "500 K": -16, "700 K": -45}, "D3(BJ)_dispersion's_part_of_PBE0's_value_kJ_per_mol": 8.9}, "barrier": {"path": "One step, in the reactant's spin, in which a hydrogen moves from the ligand's β carbon to the centre, through a four-membered ring. No other mechanism was searched, and one may be faster.", "search": "It's the lowest found in 16 tries with the learned potential OrbMol-v2, refined in PBE0-D3(BJ). Only the potential's own saddle, which lies close by, was followed downhill to both sides.", "check_against_measurements": "This reaction counts as unchecked, as the check had too few cases like it. A check on 9 measured activation energies (of β-hydride elimination from alkyls of B, Al and Ga, and of the decay of SiH4, Si2H6 and GeH4) missed its marks, as only 5 gave a saddle in PBE0. With ωB97M-V added for such saddles, 9 of the same cases give one, and ωB97M-V is off by a mean of 10 kJ/mol (6.3%), and most on Si2H6, whose saddle lies under its products. Its changes between like molecules are 83% off, and too few are clear for a verdict.", "from_the_separate_reactants_to_the_saddle_without_tunnelling": {"enthalpy_at_298_K_kJ_per_mol": {"ωB97M-V": 169.1, "PBE0-D3(BJ)": 152.4, "r²SCAN-D4": 143.2, "ωB97M(2)": 170.2, "CCSD(T)": 171.1}, "agreement": "The 5 values agree on its sign. They span 28 kJ/mol, or 16% of ωB97M-V's.", "its_parts_kJ_per_mol": {"ωB97M-V electronic energy": 181.7, "spin–orbit shift": -0.1, "PBE0-D3(BJ) zero-point energy": -11.6, "heating to 298 K": -0.9}, "PBE0-D3(BJ)_entropy_at_298_K_J_per_mol_K": -5, "ωB97M-V_Gibbs_energy_at_1_bar_kJ_per_mol": {"298 K": 170, "500 K": 171, "700 K": 172}, "D3(BJ)_dispersion's_part_of_PBE0's_value_kJ_per_mol": 0.1}, "saddle_in_PBE0-D3(BJ)": {"imaginary_wavenumber_cm⁻¹": 342, "breaking": [{"bond": "C–H", "length_Å": 1.321, "order": 0.52}, {"bond": "Sn–O", "length_Å": 2.502, "order": 0.14}], "forming": [{"bond": "Sn–H", "length_Å": 1.961, "order": 0.31}], "moving_hydrogen's_intrinsic_charge_e": -0.09, "centre's_intrinsic_charge_e": 1.28, "atoms_Å": "Sn 0.000 0.000 0.000; C 0.415 -1.521 -1.425; H -0.114 -2.436 -1.155; H 0.105 -1.181 -2.410; H 1.485 -1.720 -1.435; C -1.753 1.189 -0.167; H -1.960 1.372 -1.218; H -1.589 2.141 0.336; H -2.594 0.679 0.304; C 0.276 -0.715 2.014; H 0.206 0.112 2.719; H 1.251 -1.191 2.113; H -0.502 -1.446 2.244; O 0.943 1.554 -1.720; C 1.789 1.841 -0.877; O 2.744 2.527 -0.702; H 1.571 1.151 0.229"}}, "rates": {"method": "Transition-state theory for this one path, with no tunnelling or recrossing. It's capped where the step or its reverse would outrun the collisions of hard spheres 5 Å across. It's the forward rate alone, in the high-pressure limit, so a small molecule at a reactor's pressure can be far slower, and a surface far faster. The rates aren't checked against measurements, and an error of 10 kJ/mol changes one 8-fold at 300 °C. The methods share their entropies, whose error can be tenfold too, and isn't in the spread.", "200 °C": {"log10_of_the_rate_per_s": {"ωB97M-V": -5.9, "PBE0-D3(BJ)": -4.0, "r²SCAN-D4": -3.0, "ωB97M(2)": -6.0, "CCSD(T)": -6.1}, "spread_across_methods_in_powers_of_ten": 3.1, "in_ωB97M-V": {"set_by": "the saddle", "ΔH_kJ_per_mol": 168, "log10_of_the_prefactor_of_exp(−ΔH/RT)_per_s": 12.7}}, "300 °C": {"log10_of_the_rate_per_s": {"ωB97M-V": -2.5, "PBE0-D3(BJ)": -1.0, "r²SCAN-D4": -0.2, "ωB97M(2)": -2.6, "CCSD(T)": -2.7}, "spread_across_methods_in_powers_of_ten": 2.5, "in_ωB97M-V": {"set_by": "the saddle", "ΔH_kJ_per_mol": 168, "log10_of_the_prefactor_of_exp(−ΔH/RT)_per_s": 12.8}}, "400 °C": {"log10_of_the_rate_per_s": {"ωB97M-V": -0.2, "PBE0-D3(BJ)": 1.1, "r²SCAN-D4": 1.8, "ωB97M(2)": -0.3, "CCSD(T)": -0.3}, "spread_across_methods_in_powers_of_ten": 2.2, "in_ωB97M-V": {"set_by": "the saddle", "ΔH_kJ_per_mol": 168, "log10_of_the_prefactor_of_exp(−ΔH/RT)_per_s": 12.8}}}, "species": [{"species": "SnMe3(O2CH)", "name": "(formato)trimethyltin", "formula": "C4H10O2Sn", "spin": "singlet", "starts_relaxed": {"by the learned potential": 32, "by DFT, until clearly higher": 1}, "in_PBE0-D3(BJ)": {"bonds_to_the_centre": [{"ligand": "Me", "count": 3, "distances_Å": {"Sn–C": 2.129}, "bond_order": 0.89, "relaxed_force_constant_N_per_m": 223, "ligand's_intrinsic_charge_e": -0.26}, {"ligand": "O2CH", "count": 1, "binds": "by 1 of its 2 possible donor atoms", "distances_Å": {"Sn–O": [2.074, 2.865]}, "sum_of_those_bonds'_orders": 0.6, "relaxed_force_constant_N_per_m": 178, "ligand's_intrinsic_charge_e": -0.56}], "angles_degrees": {"C–Sn–C": [113, 118], "C–Sn–O": [97, 107]}, "centre's_charge_e": {"intrinsic": 1.36, "Bader": 1.79}, "dipole_moment_D": 2.38, "highest_filled_level_eV": -7.83, "orbital_gap_eV": 7.36, "zero_point_energy_kJ_per_mol": 345.9, "entropy_at_298_K_J_per_mol_K": 450, "strongest_harmonic_infrared_bands_[cm⁻¹,km/mol]": [[791, 139], [796, 40], [1298, 246], [1740, 313], [3020, 88]], "atoms_Å": "Sn 0.000 0.000 0.000; C 0.314 -1.596 -1.374; H -0.370 -2.417 -1.160; H 0.156 -1.235 -2.387; H 1.338 -1.955 -1.276; C -1.655 1.291 -0.354; H -1.705 1.527 -1.415; H -1.521 2.212 0.213; H -2.581 0.813 -0.035; C 0.147 -0.620 2.039; H 0.132 0.252 2.692; H 1.078 -1.163 2.195; H -0.689 -1.270 2.300; O 1.134 1.526 -2.143; C 1.875 1.701 -1.198; O 1.709 1.174 -0.023; H 2.771 2.338 -1.267"}}, {"species": "SnHMe3", "name": "hydridotrimethyltin", "formula": "C3H10Sn", "spin": "singlet", "starts_relaxed": {"by the learned potential": 16, "by DFT, until clearly higher": 1}, "in_PBE0-D3(BJ)": {"bonds_to_the_centre": [{"ligand": "H", "count": 1, "distances_Å": {"Sn–H": 1.722}, "bond_order": 0.92, "relaxed_force_constant_N_per_m": 208, "ligand's_intrinsic_charge_e": -0.17}, {"ligand": "Me", "count": 3, "distances_Å": {"Sn–C": 2.146}, "bond_order": 0.89, "relaxed_force_constant_N_per_m": 214, "ligand's_intrinsic_charge_e": -0.29}], "angles_degrees": {"C–Sn–C": [110], "C–Sn–H": [109]}, "centre's_charge_e": {"intrinsic": 1.03, "Bader": 1.55}, "dipole_moment_D": 0.58, "highest_filled_level_eV": -7.83, "orbital_gap_eV": 7.56, "zero_point_energy_kJ_per_mol": 300.8, "entropy_at_298_K_J_per_mol_K": 370, "strongest_harmonic_infrared_bands_[cm⁻¹,km/mol]": [[513, 147], [765, 155], [787, 101], [1889, 217], [3155, 43]], "atoms_Å": "Sn 0.000 0.000 0.000; H -1.042 -1.278 0.495; C 1.783 -0.826 -0.864; H 2.446 -0.023 -1.187; H 1.535 -1.443 -1.728; H 2.308 -1.441 -0.134; C -1.004 1.217 -1.455; H -1.919 1.633 -1.033; H -0.357 2.038 -1.764; H -1.262 0.625 -2.333; C 0.515 1.197 1.705; H -0.380 1.625 2.156; H 1.028 0.592 2.452; H 1.176 2.009 1.400"}}, {"species": "CO2", "name": "carbon dioxide", "formula": "CO2", "smiles": "O=C=O", "spin": "singlet"}], "run_times": ["search over shapes, conformers and spins, with the learned potential OrbMol-v2, 3 runs (3 to 17 atoms): 7 to 164 s each on 4 vCPUs (AMD EPYC).", "PBE0-D3(BJ) relaxations and vibrations, in the DFT code (17 atoms): 229 s on 8 vCPUs (AMD EPYC).", "single points in four functionals, with PBE0's charges and bond orders, in the DFT code, 2 runs (17 atoms): 100 to 109 s each on 8 vCPUs (AMD EPYC).", "PBE0-D3(BJ) relaxations and vibrations, in the DFT code, 2 runs (3 to 14 atoms): 24 to 156 s each on 4 vCPUs (AMD EPYC).", "single points in four functionals, with PBE0's charges and bond orders, in the DFT code, 2 runs (3 to 14 atoms): 18 to 93 s each on 4 vCPUs (AMD EPYC).", "PBE0 single points without and with spin–orbit coupling, in the DFT code, 4 runs (3 to 17 atoms): 4 to 18 s each on 4 vCPUs (AMD EPYC).", "CCSD(T) in a triple-zeta basis, and MP2 in a quadruple-zeta one, in the DFT code, 3 runs (14 to 17 atoms): 51 to 291 s each on 16 vCPUs (AMD EPYC).", "CCSD(T) in a triple-zeta basis, and MP2 in a quadruple-zeta one, in the DFT code (3 atoms): 6 s on 4 vCPUs (AMD EPYC).", "search for the saddle point, with the learned potential OrbMol-v2 (17 atoms): 303 s on 4 vCPUs (AMD EPYC).", "PBE0-D3(BJ) saddle search and vibrations, in the DFT code (17 atoms): 129 s on 8 vCPUs (AMD EPYC)."]}